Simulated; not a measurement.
{"formula": "Y2ZrS5", "space_group": "Cmcm", "property": "effective masses", "method": {"name": "r²SCAN+rVV10 without spin–orbit coupling or phonons, as the bare bands' conductivity masses, averaged over each edge's carriers at 300 K", "program": "The DFT code and BoltzTraP2 26.3.1", "known_error": "In our tests against HSE06 with spin–orbit coupling, r²SCAN's mean masses were 8% off for the electrons of 12 semiconductors and 13% off for the holes of nine, which were mostly too light."}, "notes": ["A carrier's mass is the harmonic mean over directions.", "The distance to the next band is the least at one k-point, among the states within 0.1 eV of the edge.", "Coordinates of k are in the reciprocal axes of the conventional cell.", "The remaining notes are on the crystal's structure and ground state.", "The gap in r²SCAN+rVV10 is typically 20 to 30% too narrow, by our tests."], "caution": "The crystal's structure or ground state is in some doubt; see the notes after the results.", "values": {"electron_mass_mₑ": 1.1, "electron_masses_by_direction_mₑ": {"along a": 0.63, "along c": 1.8, "along b": 2.1}, "electron_density_of_states_mass_mₑ": 2.0, "effective_density_of_conduction_states_at_300_K_per_cm3": 6.9e+19, "conduction_bottom_at": "near k = (0.17, 1, 0)", "distance_to_the_next_conduction_band_eV": 0.0, "hole_mass_mₑ": 0.74, "hole_masses_by_direction_mₑ": {"along c": 0.31, "along b": 1.4, "along a": 7.1}, "hole_density_of_states_mass_mₑ": 1.6, "effective_density_of_valence_states_at_300_K_per_cm3": 5e+19, "valence_top_at": "Γ", "distance_to_the_next_valence_band_eV": 0.58}, "structure": {"cell": {"a": 5.204, "b": 12.984, "c": 12.7}, "sites": [["Y", "8f", 0, 0.1458, 0.0612], ["Zr", "4c", 0, 0.8064, 0.25], ["S", "4c", 0, 0.262, 0.25], ["S", "8f", 0, 0.0493, 0.6235], ["S", "8f", 0, 0.3115, 0.5814]], "relaxed_in": "r²SCAN+rVV10", "starting_structure": "a calculated one from the Alexandria database"}, "ground_state": {"method": "r²SCAN+rVV10", "program": "dft", "energy_above_hull_meV_per_atom": 120, "magnetic_order": "none"}, "notes_on_the_results": {"notes": ["The remaining notes are on the crystal's structure and ground state.", "The crystal lies 120 meV per atom above another structure of this formula, one from the Materials Project in space group Pnma."]}, "run_times": {"this_property": ["r²SCAN+rVV10 single point with band energies, 6 runs (16 atoms, 24 k-points): from 8 s (bands at 34 k-points) to 31 s (bands at 320 k-points) on 16 vCPUs (AMD EPYC), summing to 2.0 min.", "r²SCAN+rVV10 single point with band energies (16 atoms, 24 k-points, bands at 1 k-point): 10 s on 4 vCPUs (AMD EPYC).", "BoltzTraP2, band interpolation and Boltzmann transport (16 atoms, 7 bands, 706 irreducible k-points): 14 s on 4 vCPUs (AMD EPYC).", "Together these used 33 vCPU-minutes."]}}